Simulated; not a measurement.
{"formula": "Sr2La2CoW2O12", "space_group": "R-3m", "property": "dielectric response", "method": {"name": "r²SCAN+U (U = 2.3 eV on Co and 3 eV on W) finite displacements for the vibrations and the Born charges, by forces and Berry phases, and PBEsol+U (U = 3.32 eV on Co and 6.2 eV on W) perturbation theory for the electronic permittivity, at 0 K, in its magnetic order", "program": "dft", "known_error": "In our tests on magnetic insulators, nearly all with a U, PBEsol's electronic permittivity on its own structures was typically 17% above the measured one (17 crystals, whose mean errors ran from 5 to 40%), and in CrN, where it stood in as it does here, both permittivities were about 35% above those of one measured film."}, "notes": ["The indices and the reflectance, at normal incidence, hold well below the gap and above the vibrations, and the polarisability is by Clausius and Mossotti's relation. A single permittivity is a mean over directions, and the single index and the reflectance follow from the mean electronic permittivity. The principal indices are listed lowest first, and the birefringence is their spread.", "Tensors have x along a and y in the plane of a and b, and a Born tensor is that of the atom at its site's listed position, with a row for each direction of the field. An element's sites are numbered in the structure's order.", "The listed frequencies are harmonic, at Γ and transverse, with each degenerate set given once, and a negative one is imaginary. Stability away from Γ wasn't calculated.", "The values leave out spin–orbit coupling.", "The remaining notes are on the crystal's structure and ground state.", "In our tests on oxides, the gap in r²SCAN with a U missed measured ones by 0.5 eV on average, and was about as often too wide as too narrow.", "r²SCAN+U can choose the wrong magnetic order, or give one to a crystal that really has none."], "caution": "The crystal's structure or ground state is in some doubt; see the notes after the results.", "structure": {"cell": {"a": 5.587, "c": 26.792}, "sites": [["Sr", "6c", 0, 0, 0.1356], ["La", "6c", 0, 0, 0.2923], ["Co", "3a", 0, 0, 0], ["W", "6c", 0, 0, 0.4222], ["O", "18h", 0.1558, 0.8442, 0.6261], ["O", "18h", 0.165, 0.835, 0.212]], "relaxed_in": "r²SCAN+U (U = 2.3 eV on Co and 3 eV on W)", "starting_structure": "a calculated one from the Open Quantum Materials Database"}, "values": {"static_permittivity": null, "electronic_permittivity": 5.16, "ionic_permittivity": null, "refractive_index": 2.27, "principal_refractive_indices": [2.187, 2.313, 2.313], "birefringence": 0.125, "reflectance_below_the_gap": 0.151, "electronic_polarisability_Å3_per_formula_unit": 33.5, "static_permittivity_tensor": null, "electronic_permittivity_tensor": [[5.35, 0, 0], [0, 5.35, 0], [0, 0, 4.78]], "born_charges_e": [{"site": "Sr", "mean": 2.97, "tensor": [[2.79, 0, 0], [0, 2.79, 0], [0, 0, 3.33]]}, {"site": "La", "mean": 4.18, "tensor": [[4.48, 0, 0], [0, 4.48, 0], [0, 0, 3.59]]}, {"site": "Co", "mean": 2.25, "tensor": [[2.52, 0, 0], [0, 2.52, 0], [0, 0, 1.72]]}, {"site": "W", "mean": 6.67, "tensor": [[6.97, 0, 0], [0, 6.97, 0], [0, 0, 6.07]]}, {"site": "O1", "mean": -2.54, "tensor": [[-2.91, 0.44, -0.78], [0.44, -2.41, 0.45], [-0.57, 0.33, -2.29]]}, {"site": "O2", "mean": -2.45, "tensor": [[-2.99, 0.83, -0.55], [0.83, -2.03, 0.32], [-0.88, 0.51, -2.33]]}], "infrared_active_frequencies_cm-1": [57, 87, 104, 111, 144, 236, 244, 265, 277, 287, 413, 461, 629, 653, 695, 861], "permittivity_that_each_adds": null, "other_optical_frequencies_cm-1": [-190, -123, -48, 71, 98, 113, 122, 127, 133, 170, 200, 238, 299, 423, 434, 438, 551, 684, 771, 869], "highest_polar_longitudinal_frequency_cm-1": 869}, "ground_state": {"method": "r²SCAN+U", "program": "dft", "energy_above_hull_meV_per_atom": 37, "magnetic_order": "ferromagnetic", "kind_of_order_is_decided_in_this_method": false}, "notes_on_the_results": {"notes": ["Perturbation theory here doesn't take r²SCAN with spin, so the electronic permittivity is PBEsol+U's, on the same structure. HSE06 gave no electronic permittivity. In HSE06 this magnet came out with no gap, or almost none. Its states weren't searched in that functional, so that needn't be the lowest. So PBEsol stood in for HSE06, with a U of 3.32 eV on Co and 6.2 eV on W. In our tests PBEsol+U's value was 8 to 34% above HSE06's in seven magnets, and 81% in one with a narrow gap, so it doesn't compare well with another crystal's in HSE06.", "The static permittivity is too unsure to count as a result. A vibration at Γ is imaginary, at 190i cm⁻¹, so in r²SCAN+U the crystal would distort, unless zero-point motion or heat holds it. The ions' response holds only at a minimum. Moving the atoms along the vibration at 190i cm⁻¹ would lower the space group to R-3. As calculated, the static permittivity would be 82.3 in the plane of a and b and 26.0 along c, with a mean of 63.5.", "The lowest optical vibration's kinetic energy is 100% O, and the highest one's 99% O.", "By site, the lowest vibration's kinetic energy is 75% O1 and 25% O2.", "The structure's symmetry forbids piezoelectricity.", "For comparison, the crystal was relaxed again and calculated wholly in PBEsol, with a U of 3.32 eV on Co and 6.2 eV on W. Its volume there is 1.7% smaller. That gives a mean electronic permittivity of 5.23 and no firm static one, with the lowest vibration at 195i cm⁻¹. That relaxation, and any run in PBEsol with phonons or Berry phases, count in this record's times, but not in its values.", "The remaining notes are on the crystal's structure and ground state.", "The magnetic order is undecided, since the lowest states are too close to rank with confidence."]}, "run_times": {"this_property": ["r²SCAN+U finite-difference Γ-point phonons with their ground state (19 atoms, 64 k-points, spin-polarised): 10 min on 16 vCPUs (AMD EPYC).", "r²SCAN+U single point with Berry-phase polarisation, 16 runs (19 atoms, 6×6×6 k-mesh, spin-polarised): 55 s to 5.8 min each on 16 vCPUs (AMD EPYC), summing to 42 min.", "HSE06 single point (19 atoms, 25 k-points, spin-polarised): 3.0 min on 16 vCPUs (AMD EPYC).", "PBEsol+U single point, 8 runs (19 atoms, spin-polarised): from 5 s (25 k-points, light settings) to 22 s (196 k-points) on 4 vCPUs (AMD EPYC), summing to 80 s.", "PBEsol+U search for the lowest filling of the orbitals, 3 runs (19 atoms, 16 k-points, spin-polarised, light settings): 5 to 24 s each on 4 vCPUs (AMD EPYC), summing to 34 s.", "PBEsol+U single point with band energies, 4 runs (19 atoms, 196 k-points, spin-polarised): from 14 s to 15 s (both of those: bands at 37 k-points) on 16 vCPUs (AMD EPYC), summing to 57 s.", "PBEsol+U DFPT permittivity and Born charges with their ground state (19 atoms, 64 k-points, 128-point k-mesh for the field's response in a reduced basis, spin-polarised): 3.8 min on 16 vCPUs (AMD EPYC).", "PBEsol+U relaxation (19 atoms, 32 k-points, spin-polarised, 7 steps): 21 s on 4 vCPUs (AMD EPYC).", "PBEsol+U DFPT Γ-point phonons, permittivity and Born charges with their ground state (19 atoms, 64 k-points, 128-point k-mesh for the field's response in a reduced basis, spin-polarised): 9.8 min on 16 vCPUs (AMD EPYC).", "Together these used 19 vCPU-hours."]}}